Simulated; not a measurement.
{"formula": "CaNiGe", "space_group": "P4/nmm", "property": "shifts of the vibrations at Γ with pressure", "method": {"name": "harmonic modes at Γ, from force constants by perturbation theory in r²SCAN, in cells with 2% less and more volume, with the shape and atoms relaxed", "program": "The DFT code, with our own scripts for the modes and their slopes", "known_error": "In our only test on a metal, Sb, the slope was nearly twice the measured one, while in 14 insulators without moments, half of 62 measured slopes, all under 10 cm⁻¹ per GPa, were met within 0.4."}, "notes": ["A Grüneisen parameter is −d ln ν/d ln V, and a slope is that times the frequency over the bulk modulus, both at zero pressure and 0 K.", "In our tests, two codes' Grüneisen parameters differed by up to 0.15 for lines above 170 cm⁻¹, and mostly by up to 0.4 for those from 90 to 150, and none under 90 was compared. For a line near 90 cm⁻¹ that pressure softens fast, they were −5.9 and −4.4.", "In our tests on 20 non-magnetic metals in r²SCAN, 1.5 times the k-points along each axis changed the highest line's Grüneisen parameter by 3% or less in 18, and by 10 and 14% in the other two.", "The k-points can move a metal's low modes far: in our tests a denser mesh raised one by half in one metal, and made a large imaginary one real in another.", "The remaining notes are on the crystal's structure and ground state.", "A real form can lie above another if it is made at high pressure or temperature. DFT can also misrank two forms, as r²SCAN puts rutile above anatase, and hcp Co above bcc."], "caution": "Some of these results are doubtful; see the notes after them.", "structure": {"origin_choice": 2, "cell": {"a": 4.16, "c": 6.609}, "sites": [["Ca", "2c", 0.25, 0.25, 0.3203], ["Ni", "2a", 0.75, 0.25, 0], ["Ge", "2c", 0.25, 0.25, 0.816]], "relaxed_in": "r²SCAN", "starting_structure": "a calculated one from the Materials Project"}, "values": {"highest_mode_slope_cm-1_per_GPa": 4.6, "highest_mode_gruneisen_parameter": 1.33, "least_gruneisen_parameter_of_modes_from_50_cm-1": 1.0, "modes": [{"frequency_cm-1": 75, "symmetry": "Eg", "allowed_in": "Raman", "gruneisen_parameter": 2.7, "slope_cm-1_per_GPa": 3.0, "kinetic_energy_and_motion": "Ni 63%, Ge 37%"}, {"frequency_cm-1": 159, "symmetry": "B1g", "allowed_in": "Raman", "gruneisen_parameter": 1.3, "slope_cm-1_per_GPa": 3.0, "kinetic_energy_and_motion": "Ni 100%"}, {"frequency_cm-1": 162, "symmetry": "Eg", "allowed_in": "Raman", "gruneisen_parameter": 1.3, "slope_cm-1_per_GPa": 3.2, "kinetic_energy_and_motion": "Ca 71%, Ge 15%"}, {"frequency_cm-1": 168, "symmetry": "A1g", "allowed_in": "Raman", "gruneisen_parameter": 1.1, "slope_cm-1_per_GPa": 2.7, "kinetic_energy_and_motion": "Ge 94%"}, {"frequency_cm-1": 176, "symmetry": "Eu", "allowed_in": "infrared", "gruneisen_parameter": 1.27, "slope_cm-1_per_GPa": 3.4, "kinetic_energy_and_motion": "Ca 67%, Ni 32%"}, {"frequency_cm-1": 185, "symmetry": "A2u", "allowed_in": "infrared", "gruneisen_parameter": 2.02, "slope_cm-1_per_GPa": 5.7, "kinetic_energy_and_motion": "Ca 66%, Ge 34%"}, {"frequency_cm-1": 206, "symmetry": "A1g", "allowed_in": "Raman", "gruneisen_parameter": 1.74, "slope_cm-1_per_GPa": 5.5, "kinetic_energy_and_motion": "Ca 94%"}, {"frequency_cm-1": 214, "symmetry": "A2u", "allowed_in": "infrared", "gruneisen_parameter": 1.0, "slope_cm-1_per_GPa": 3.3, "kinetic_energy_and_motion": "Ni 66%, Ge 24%; stretches Ni–Ge"}, {"frequency_cm-1": 225, "symmetry": "Eu", "allowed_in": "infrared", "gruneisen_parameter": 1.16, "slope_cm-1_per_GPa": 4.0, "kinetic_energy_and_motion": "Ge 57%, Ni 33%; stretches Ni–Ge"}, {"frequency_cm-1": 226, "symmetry": "Eg", "allowed_in": "Raman", "gruneisen_parameter": 1.33, "slope_cm-1_per_GPa": 4.6, "kinetic_energy_and_motion": "Ge 48%, Ca 28%, Ni 24%; stretches Ni–Ge"}], "bulk_modulus_GPa": 65, "percent_change_of_axes_for_1_percent_of_volume": {"a": 0.28, "c": 0.44}}, "ground_state": {"method": "r²SCAN", "program": "dft", "energy_above_hull_meV_per_atom": 22, "magnetic_order": "none"}, "notes_on_the_results": {"notes": ["If it's really a metal, free electrons largely hide the infrared lines.", "A separate calculation of its harmonic spectrum, by frozen waves, found no imaginary mode at its own wavevectors.", "The remaining notes are on the crystal's structure and ground state.", "The crystal lies 22 meV per atom above another structure of this formula, one from Alexandria in space group P2_1/c."]}, "run_times": {"this_property": ["r²SCAN relaxation in a fixed cell, 7 runs (6 atoms, 720 k-points): from 7 s (2 steps) to 13 s (4 steps) on 16 vCPUs (AMD EPYC), summing to 62 s.", "r²SCAN DFPT Γ-point phonons with their ground state, 3 runs (6 atoms, 720 k-points): 2.6 to 4.5 min each on 16 vCPUs, summing to 10 min.", "Together these used 3.0 vCPU-hours."]}}